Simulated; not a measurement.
{"reaction": "Ge(nPr)Cl3 → GeHCl3 + propene", "what": "β-Hydride elimination from nPr in trichloro(propyl)germane, in the gas", "ligands": {"nPr": "propyl"}, "about": "Each species is calculated as one uncharged molecule in vacuum, in its lowest form found, whatever its form in a real solid, liquid or vapour. Molecules are chosen to fill series, and some have never been made.", "series": ["β-Hydride elimination from nPr in M(nPr)Cl3, in the gas", "β-Hydride elimination from X in GeCl3X, in the gas", "β-Hydride elimination from nPr in Ge(nPr)Z3, in the gas"], "method": {"program": "The DFT code, in Gaussian basis sets, with all electrons and scalar relativity (X2C).", "structures": "Shapes, conformers and spins were searched with the learned potential OrbMol-v2. The lowest few of each spin were then relaxed in PBE0-D3(BJ), which also gave the harmonic vibrations. That used x2c-TZVPPall on C and H, and the energies' basis on other atoms.", "energies": "Single points on those structures, each with a search for lower electronic states, in x2c-TZVPPall (quadruple zeta from K on) with added diffuse functions, and with no counterpoise correction. Open shells are unrestricted, and so is a singlet where that lowers it. Each species has the spin that is lowest in ωB97M-V, which is the main method. ωB97M(2) is a double hybrid.", "CCSD(T)": "On restricted Hartree–Fock orbitals, in x2c-TZVPPall, plus MP2's change on going to x2c-QZVPPall with added diffuse functions. Hf to Hg instead have cc-pwCVTZ-PP and cc-pwCVQZ-PP, with core potentials. The valence is correlated, with any shells just under it, and the rest is frozen. It isn't extrapolated to a complete basis.", "thermal_terms": "An ideal gas at 1 bar, of rigid rotors with PBE0-D3(BJ)'s unscaled harmonic vibrations. The entropy of modes under about 100 cm⁻¹ is damped by Grimme's formula. Only one conformer counts, so entropies and free energies of floppy molecules are rough. All the methods share these terms, and the spin–orbit shift.", "charges_and_bond_orders": "Intrinsic charges and spin populations come from the DFT code's own form of intrinsic atomic orbitals, and bond orders are Wiberg–Mayer indices in similar orbitals.", "spin_orbit_coupling": "Only degenerate radicals' first-order lowering is counted, from their PBE0 orbitals, or for a free atom from the DFT code's built-in PBE atom."}, "check_against_measurements": "This kind of step is unchecked, as the check had no such case. On 16 measured enthalpies of reductive elimination (of H2, CH4, SiH4 or a halogen, mostly from groups 13 and 14), ωB97M-V is off by a mean of 11 kJ/mol (3.7%), and passes the marks that were set beforehand.", "check_of_the_search": "Of 139 random reactions that were searched again, with 2.5 times the effort and other random starts, 0 of 263 species and 2 of 32 saddles came out over 4 kJ/mol lower. The largest fall in a barrier was 41 kJ/mol (13%). The reaction enthalpies moved by a mean of 0.1 kJ/mol (0.04%). That leaves out 1 whose repeat hadn't ended.", "products_less_reactants": {"enthalpy_at_298_K_kJ_per_mol": {"ωB97M-V": 131.8, "PBE0-D3(BJ)": 143.0, "r²SCAN-D4": 134.5, "ωB97M(2)": 135.1, "CCSD(T)": 132.0}, "agreement": "The 5 values agree on its sign. They span 11 kJ/mol, or 9% of ωB97M-V's.", "its_parts_kJ_per_mol": {"ωB97M-V electronic energy": 148.4, "spin–orbit shift": 0.0, "PBE0-D3(BJ) zero-point energy": -17.3, "heating to 298 K": 0.6}, "PBE0-D3(BJ)_entropy_at_298_K_J_per_mol_K": 165, "ωB97M-V_Gibbs_energy_at_1_bar_kJ_per_mol": {"298 K": 83, "500 K": 47, "700 K": 11}, "D3(BJ)_dispersion's_part_of_PBE0's_value_kJ_per_mol": 13.2}, "barrier": {"path": "One step, in the reactant's spin, in which a hydrogen moves from the ligand's β carbon to the centre, through a four-membered ring. No other mechanism was searched, and one may be faster.", "search": "It's the lowest found in 16 tries with the learned potential OrbMol-v2, refined in PBE0-D3(BJ). It was followed downhill to both sides in PBE0-D3(BJ) too.", "check_against_measurements": "This reaction counts as unchecked, as the check had too few cases like it. A check on 9 measured activation energies (of β-hydride elimination from alkyls of B, Al and Ga, and of the decay of SiH4, Si2H6 and GeH4) missed its marks, as only 5 gave a saddle in PBE0. With ωB97M-V added for such saddles, 9 of the same cases give one, and ωB97M-V is off by a mean of 10 kJ/mol (6.3%), and most on Si2H6, whose saddle lies under its products. Its changes between like molecules are 83% off, and too few are clear for a verdict.", "from_the_separate_reactants_to_the_saddle_without_tunnelling": {"enthalpy_at_298_K_kJ_per_mol": {"ωB97M-V": 328.0, "PBE0-D3(BJ)": 320.2, "r²SCAN-D4": 309.1, "ωB97M(2)": 336.3, "CCSD(T)": 337.3}, "agreement": "The 5 values agree on its sign. They span 28 kJ/mol, or 9% of ωB97M-V's.", "its_parts_kJ_per_mol": {"ωB97M-V electronic energy": 344.3, "spin–orbit shift": 0.0, "PBE0-D3(BJ) zero-point energy": -14.9, "heating to 298 K": -1.4}, "PBE0-D3(BJ)_entropy_at_298_K_J_per_mol_K": -7, "ωB97M-V_Gibbs_energy_at_1_bar_kJ_per_mol": {"298 K": 330, "500 K": 330, "700 K": 329}, "D3(BJ)_dispersion's_part_of_PBE0's_value_kJ_per_mol": -4.2}, "saddle_in_PBE0-D3(BJ)": {"imaginary_wavenumber_cm⁻¹": 752, "breaking": [{"bond": "C–H", "length_Å": 1.85, "order": 0.2}, {"bond": "Ge–C", "length_Å": 2.04, "order": 0.61}], "forming": [{"bond": "Ge–H", "length_Å": 1.625, "order": 0.61}], "moving_hydrogen's_intrinsic_charge_e": -0.08, "centre's_intrinsic_charge_e": 0.93, "atoms_Å": "Ge 0.000 0.000 0.000; C 0.083 -1.442 2.997; C -0.817 -1.161 1.865; C -1.301 0.143 1.566; H -0.555 -1.491 3.890; H 0.798 -0.633 3.146; H 0.602 -2.393 2.894; H 0.465 -1.452 0.562; H -1.329 -1.996 1.397; H -0.988 0.953 2.215; H -2.288 0.219 1.124; Cl -0.071 1.732 -1.322; Cl 1.851 0.748 1.015; Cl -1.316 -1.202 -1.359"}}, "rates": {"method": "Transition-state theory for this one path, with no tunnelling or recrossing. It's capped where the step or its reverse would outrun the collisions of hard spheres 5 Å across. It's the forward rate alone, in the high-pressure limit, so a small molecule at a reactor's pressure can be far slower, and a surface far faster. The rates aren't checked against measurements, and an error of 10 kJ/mol changes one 8-fold at 300 °C. The methods share their entropies, whose error can be tenfold too, and isn't in the spread.", "200 °C": {"log10_of_the_rate_per_s": {"ωB97M-V": -23.4, "PBE0-D3(BJ)": -22.6, "r²SCAN-D4": -21.4, "ωB97M(2)": -24.4, "CCSD(T)": -24.5}, "spread_across_methods_in_powers_of_ten": 3.1, "in_ωB97M-V": {"set_by": "the saddle", "ΔH_kJ_per_mol": 328, "log10_of_the_prefactor_of_exp(−ΔH/RT)_per_s": 12.8}}, "300 °C": {"log10_of_the_rate_per_s": {"ωB97M-V": -17.0, "PBE0-D3(BJ)": -16.3, "r²SCAN-D4": -15.3, "ωB97M(2)": -17.7, "CCSD(T)": -17.8}, "spread_across_methods_in_powers_of_ten": 2.6, "in_ωB97M-V": {"set_by": "the saddle", "ΔH_kJ_per_mol": 328, "log10_of_the_prefactor_of_exp(−ΔH/RT)_per_s": 12.9}}, "400 °C": {"log10_of_the_rate_per_s": {"ωB97M-V": -12.4, "PBE0-D3(BJ)": -11.8, "r²SCAN-D4": -11.0, "ωB97M(2)": -13.1, "CCSD(T)": -13.1}, "spread_across_methods_in_powers_of_ten": 2.2, "in_ωB97M-V": {"set_by": "the saddle", "ΔH_kJ_per_mol": 328, "log10_of_the_prefactor_of_exp(−ΔH/RT)_per_s": 13.0}}}, "species": [{"species": "Ge(nPr)Cl3", "name": "trichloro(propyl)germane", "formula": "C3H7Cl3Ge", "spin": "singlet", "starts_relaxed": {"by the learned potential": 24, "by DFT, until clearly higher": 2}, "in_PBE0-D3(BJ)": {"bonds_to_the_centre": [{"ligand": "nPr", "count": 1, "distances_Å": {"Ge–C": 1.929}, "bond_order": 0.88, "relaxed_force_constant_N_per_m": 262, "ligand's_intrinsic_charge_e": -0.14}, {"ligand": "Cl", "count": 3, "distances_Å": {"Ge–Cl": 2.135}, "bond_order": 0.88, "relaxed_force_constant_N_per_m": 252, "ligand's_intrinsic_charge_e": -0.3}], "angles_degrees": {"C–Ge–Cl": [111, 112], "Cl–Ge–Cl": [107, 108]}, "centre's_charge_e": {"intrinsic": 1.04, "Bader": 1.84}, "dipole_moment_D": 3.21, "highest_filled_level_eV": -8.86, "orbital_gap_eV": 7.54, "zero_point_energy_kJ_per_mol": 258.8, "entropy_at_298_K_J_per_mol_K": 429, "strongest_harmonic_infrared_bands_[cm⁻¹,km/mol]": [[406, 32], [431, 172], [1102, 20], [3048, 30], [3128, 43]], "atoms_Å": "Ge 0.000 0.000 0.000; C -0.056 -1.970 3.782; C 0.242 -1.698 2.317; C -0.358 -0.378 1.858; H -1.132 -2.017 3.963; H 0.354 -1.183 4.420; H 0.379 -2.918 4.101; H 1.323 -1.684 2.156; H -0.151 -2.512 1.702; H 0.041 0.470 2.419; H -1.446 -0.365 1.963; Cl -0.856 1.858 -0.611; Cl 2.100 0.105 -0.385; Cl -0.792 -1.522 -1.275"}}, {"species": "GeHCl3", "name": "trichlorogermane", "formula": "HCl3Ge", "spin": "singlet", "starts_relaxed": {"by the learned potential": 16, "by DFT, until clearly higher": 3}, "in_PBE0-D3(BJ)": {"bonds_to_the_centre": [{"ligand": "H", "count": 1, "distances_Å": {"Ge–H": 1.516}, "bond_order": 0.87, "relaxed_force_constant_N_per_m": 286, "ligand's_intrinsic_charge_e": -0.07}, {"ligand": "Cl", "count": 3, "distances_Å": {"Ge–Cl": 2.123}, "bond_order": 0.9, "relaxed_force_constant_N_per_m": 267, "ligand's_intrinsic_charge_e": -0.28}], "angles_degrees": {"Cl–Ge–Cl": [108], "Cl–Ge–H": [110, 111]}, "centre's_charge_e": {"intrinsic": 0.92, "Bader": 1.84}, "dipole_moment_D": 1.48, "highest_filled_level_eV": -9.39, "orbital_gap_eV": 7.68, "zero_point_energy_kJ_per_mol": 32.2, "entropy_at_298_K_J_per_mol_K": 329, "strongest_harmonic_infrared_bands_[cm⁻¹,km/mol]": [[178, 7], [416, 12], [444, 189], [702, 101], [2209, 36]], "atoms_Å": "Ge 0.000 0.000 0.000; H 1.104 -0.833 -0.620; Cl 0.609 2.025 0.188; Cl -0.490 -0.735 1.931; Cl -1.747 -0.065 -1.206"}}, {"species": "propene", "name": "propene", "formula": "C3H6", "smiles": "C=CC", "spin": "singlet"}], "run_times": ["search over shapes, conformers and spins, with the learned potential OrbMol-v2, 3 runs (5 to 14 atoms): 15 to 84 s each on 4 vCPUs (AMD EPYC).", "PBE0-D3(BJ) relaxations and vibrations, in the DFT code (14 atoms): 273 s on 8 vCPUs (AMD EPYC).", "single points in four functionals, with PBE0's charges and bond orders, in the DFT code, 2 runs (14 atoms): 68 to 90 s each on 8 vCPUs (AMD EPYC).", "PBE0-D3(BJ) relaxations and vibrations, in the DFT code, 2 runs (5 to 9 atoms): 12 to 222 s each on 4 vCPUs (AMD EPYC).", "single points in four functionals, with PBE0's charges and bond orders, in the DFT code, 2 runs (5 to 9 atoms): 27 to 49 s each on 4 vCPUs (AMD EPYC).", "CCSD(T) in a triple-zeta basis, and MP2 in a quadruple-zeta one, in the DFT code, 2 runs (14 atoms): 224 to 246 s each on 16 vCPUs (AMD EPYC).", "CCSD(T) in a triple-zeta basis, and MP2 in a quadruple-zeta one, in the DFT code, 2 runs (5 to 9 atoms): 7 to 20 s each on 8 vCPUs (AMD EPYC).", "search for the saddle point, with the learned potential OrbMol-v2 (14 atoms): 144 s on 4 vCPUs (AMD EPYC).", "PBE0-D3(BJ) saddle search and vibrations, in the DFT code (14 atoms): 592 s on 8 vCPUs (Intel Xeon)."]}